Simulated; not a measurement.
{"material": "amorphous Ta₉₂Zr₈ oxide", "nominal_atomic_percent": {"O": 71.1, "Ta": 26.59, "Zr": 2.31}, "how_its_cells_were_made": "The learned potential PET-MAD-S 1.6 cooled 6 melts of about 98 atoms (starting temperature 3900 to 4400 K) at 85 to 97 K/ps, with its pressure corrected to DFT's, to 45% of their starting temperature, and then to 300 K in a few ps. VASP, in r²SCAN+rVV10 without spin, then relaxed each glass's atoms and volume at 0 K. Springs kept the hot anions from pairing. So fast a quench leaves more disorder than a real glass has, and the composition may really crystallise or unmix.", "cell": "Number 1 of 6. One cell's values scatter about the glass's.", "atoms_in_the_cell": {"O": 69, "Ta": 26, "Zr": 2}, "structure": {"method": "A learned potential's quench, last relaxed in r²SCAN+rVV10 by our DFT code.", "cubic_cell_side_angstrom": 11.259, "positions_angstrom": {"O": [[7.68, 9.85, 1.51], [9.3, 10.1, 3.81], [10.59, 3.97, 2.99], [1.11, 0.93, 7.7], [3.31, 0.52, 3.14], [6.57, 8.99, 4.77], [0.19, 7.31, 10.24], [5.43, 4.76, 8.56], [5.69, 1.73, 10.2], [6.09, 0.85, 4.28], [3.8, 1.91, 8.11], [1.77, 6.46, 8.07], [4.86, 8.26, 7.94], [8.9, 11.13, 10.25], [1.57, 9.15, 6.68], [8.71, 2.54, 8.85], [1.58, 3.6, 6.38], [7.57, 4.62, 7.2], [4.29, 2.93, 5.7], [3.72, 9.36, 0.15], [9.89, 0.61, 1.31], [2.44, 9.09, 3.14], [5.22, 10.99, 6.82], [0.2, 8.63, 4.51], [8.26, 5.11, 10.0], [2.26, 4.29, 9.63], [7.43, 4.29, 2.83], [5.11, 9.73, 2.44], [8.45, 7.66, 3.16], [8.66, 1.07, 6.04], [6.19, 2.49, 7.51], [11.1, 6.68, 2.73], [3.51, 3.17, 0.68], [5.91, 5.62, 5.33], [3.95, 8.87, 5.4], [2.2, 6.65, 4.99], [2.87, 0.83, 5.52], [7.35, 9.14, 7.27], [6.65, 9.36, 9.89], [1.45, 10.07, 9.32], [3.75, 5.16, 6.74], [0.95, 2.4, 1.36], [0.11, 2.57, 10.06], [10.04, 9.83, 8.15], [0.01, 1.23, 3.74], [11.21, 5.79, 6.35], [8.73, 6.14, 5.18], [5.97, 6.84, 10.59], [9.05, 8.6, 10.39], [7.27, 0.29, 8.36], [3.2, 7.01, 10.32], [6.05, 7.16, 2.67], [7.0, 3.16, 5.25], [4.23, 0.54, 0.75], [9.75, 3.5, 0.7], [1.04, 5.03, 0.48], [2.41, 1.43, 10.19], [9.72, 3.6, 6.57], [6.82, 1.74, 1.62], [8.84, 1.81, 3.47], [9.17, 6.85, 8.15], [9.5, 6.2, 0.63], [5.92, 4.01, 0.22], [10.55, 9.14, 1.48], [4.32, 10.74, 9.33], [4.96, 2.76, 2.98], [11.02, 10.95, 5.91], [1.79, 10.76, 0.88], [10.69, 5.05, 9.37]], "Ta": [[5.56, 9.23, 6.48], [9.83, 0.38, 4.7], [4.39, 1.54, 4.32], [0.48, 10.35, 7.62], [6.68, 8.87, 2.92], [8.11, 9.9, 8.85], [9.64, 6.82, 10.02], [2.16, 8.51, 4.94], [10.6, 2.15, 2.23], [10.78, 5.23, 1.6], [2.7, 10.86, 10.45], [5.45, 0.91, 8.51], [5.2, 2.16, 0.72], [2.44, 1.98, 6.87], [1.9, 3.03, 11.02], [9.82, 3.5, 10.03], [6.37, 5.13, 10.11], [7.08, 2.51, 3.39], [9.22, 10.27, 0.58], [1.89, 5.48, 6.48], [8.13, 2.64, 6.99], [5.49, 4.29, 6.62], [10.23, 8.37, 3.15], [1.7, 6.11, 9.92], [3.33, 10.32, 1.98], [9.39, 5.52, 6.75]], "Zr": [[4.87, 8.44, 9.94], [7.19, 5.95, 3.86]]}}, "density": {"method": "The volume that VASP's r²SCAN+rVV10 gave after the learned potential's quench.", "known_error": "It was 4% from the measured density (root mean square) in 45 oxide glasses and dense films.", "g_per_cm3": 6.97}, "thermal_conductivity": {"method": "Calculated by the harmonic theory of Allen and Feldman, in r²SCAN+rVV10 without spin, by our plane-wave PAW DFT code. That relaxed the cell's atoms again at its volume, to 0.003 eV/Å, and found its force constants by perturbation theory, at 500 eV and Γ. They were interpolated to 4×4×4 wavevectors, with the long-ranged forces of the Born charges. A mode's diffusivity sums its couplings to the others by the heat flux, and we gave that sum's delta function a Gaussian's standard deviation of 1.1 meV, which is four spacings of the lower half of the modes. The modes have Bose–Einstein statistics, and the structure is frozen at every temperature. Anharmonicity, the long free paths of sound waves, any electrons' heat and a film's interfaces are left out.", "known_error": "It usually reads low, and it failed its check on films. For about 55 bulk oxide glasses at room temperature, it gave a median 0.8 of the measured value, and 0.65 to 1.1 for eight in ten. About a quarter of those were measured as diffusivities, which we multiplied by our own heat capacities. For 19 oxide and nitride films the median was 0.8 too, but that range was 0.5 to 1.6, and it predicted the changes between one laboratory's films no better than assuming none. In–Zn and In–Ga–Zn oxides read 0.45 to 0.75, and no oxide of Hf or Zr could be checked. Other temperatures are nearly unchecked, and the cold values can be much lower still, as Si₃N₄'s was at 100 K.", "at_300_k_w_per_m_k": 0.612, "along_x_y_and_z_at_300_k_w_per_m_k": [0.657, 0.57, 0.611], "by_temperature_w_per_m_k": {"100 K": 0.344, "150 K": 0.448, "200 K": 0.52, "250 K": 0.573, "300 K": 0.612, "400 K": 0.665, "500 K": 0.697, "600 K": 0.716}}, "dielectric_response": {"method": "Perturbation theory in r²SCAN+rVV10 by our DFT code, on a shifted 2×2×2 mesh, with the ions' part from the harmonic modes at Γ. One soft mode can dominate that part in a cell.", "known_error": "These weren't themselves checked against measurements. In 356 oxide cells both constants were a median 2% above those of a method in VASP, whose static constant erred by about 25% against measured oxides. That one was 1.6 to 1.8 times too high for five of nine films with much La or Zr, and only 0.4 to 0.6 of the four highest measured constants, those of Nb₂O₅, SrTa₂O₆, LaLuO₃ and a bismuth borate.", "electronic_dielectric_constant": 4.05, "static_dielectric_constant": 17.5, "mean_born_charges_e": {"O": -2.45, "Ta": 6.07, "Zr": 5.51}}, "run_times": ["r²SCAN+rVV10 relaxation, perturbation theory with a field and Allen–Feldman sums in our DFT code (97 atoms): 557 s on 16 vCPUs (AMD EPYC)."]}